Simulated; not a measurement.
{"formula": "Mg2SiO4", "space_group": "P-3m1", "property": "point defect", "of": {"defect": "Si on Mg's site", "site": ["Mg", "3f", 0.5, 0, 0.5]}, "method": {"name": "DD-RSH-CAM supercell at one k-point, with the atoms held where r²SCAN left them after a search in PBEsol, and corrected for its size", "program": "VASP 6.6.1, with our DFT code for the band gap and the permittivities, and pydefect 0.10.1 for the correction", "known_error": "This sort of defect wasn't checked systematically, but donors' levels deeper than 0.1 eV were 0.4 eV from measured ones on average, and anion vacancies' 0.2 eV."}, "notes": ["Charges from +2 to 0 were calculated, in a supercell of 84 atoms whose images lie 9.6 Å apart. There, at one mean-value k-point, away from Γ, VASP relaxed twelve defect structures with PBEsol, and then, with r²SCAN, the best at each charge that the defect held. A relaxation stops, often at its first step in the second functional, once it is predicted to gain under 4 meV more in the first or 8 meV in the second, and that gain is counted. One that runs out of steps may have up to 50 meV left. The size correction (after Kumagai and Oba) uses a static permittivity of 6.7 to 7.9 by axis. Of two sites it is on the one that is lowest at a charge of +2, by 2.35 eV in PBEsol. Its other charges were started only there, and on another site its levels may differ.", "VASP then ran DD-RSH-CAM on four of the defect's structures and on the perfect cell, with the atoms held. Those are the states that were stable in r²SCAN or might become so, and the hybrid hasn't tested any other charge. The valence-band top is the perfect cell's highest level, moved by r²SCAN's step from its k-point to the true top, and the gap of 9.1 eV is DD-RSH-CAM's by our DFT code. DD-RSH-CAM's share of exact exchange falls from 100% at short range to 37% at long range, which is the inverse of the crystal's electronic permittivity, and is half way between at 0.3 Å.", "Only the nearest neighbours are listed, so longer bonds may be left out.", "In our tests on nine oxides of Zn, Cd or main-group metals, DD-RSH-CAM's gap was always wider than the measured one, by 0.7 eV on average. So this gap may be too wide, and levels may lie nearer one edge or both than is given.", "The remaining notes are on the crystal's structure and ground state.", "A real form can lie above another if it is made at high pressure or temperature. DFT can also misrank two forms, as r²SCAN puts rutile above anatase, and hcp Co above bcc.", "The gap in r²SCAN is typically 20 to 30% too narrow, by our tests."], "caution": "Some of these results are doubtful; see the notes after them.", "structure": {"cell": {"a": 5.939, "c": 4.777}, "sites": [["Mg", "1a", 0, 0, 0], ["Mg", "3f", 0.5, 0, 0.5], ["Si", "2d", "1/3", "2/3", 0.073], ["O", "2d", "1/3", "2/3", 0.735], ["O", "6i", 0.1884, 0.8116, 0.2232]], "relaxed_in": "r²SCAN", "starting_structure": "a calculated one from the Materials Project"}, "values": {"host_band_gap_eV": 9.11, "stable_charges": [2, 0], "further_charges_may_be_stable": true, "transition_levels": [{"charges": "+2/0", "above_valence_band_eV": 7.1, "below_conduction_band_eV": 2.01}]}, "ground_state": {"method": "r²SCAN", "program": "our DFT code", "energy_above_hull_meV_per_atom": 66, "magnetic_order": "none"}, "notes_on_the_results": {"notes": ["As the Fermi level rises through the gap, the defect's charge goes from +2 to 0. (+2/0) lies 7.10 eV above the valence-band top and 2.01 eV below the conduction-band bottom. It takes more than one electron at once (negative U), and there the charge +1 lies 0.44 eV higher. No negative state was found to be stable in the gap.", "Counting from the valence-band top, the study from r²SCAN's energies, in HSE06's gap of 6.7 eV, has (+2/+1) at 4.83 eV; (+1/0) unsettled at 5.92 eV. That puts (+2/+1) 1.84 eV below HSE06's conduction-band bottom. That study's energy at a charge of +1 isn't plain r²SCAN's, whose self-interaction tends to spread a carrier. The trapped electron's energy is taken from its orbital, as calculated in the same structure without that carrier. Not all of that study's levels are settled.", "At a charge of +2, it has 6 O at 1.81 to 1.87 Å, where Mg had 6 O at 2.05 to 2.09 Å. At a charge of 0, it has 3 O at 1.89 to 2.06 Å, where Mg had 6 O at 2.05 to 2.09 Å (of which 3 O are now 2.34 to 2.59 Å away), and lies 0.3 Å off the site.", "At a charge of +1, DD-RSH-CAM leaves a force of 0.8 eV/Å, net of any in the perfect cell, on an atom of a localised state that misses being stable by 0.44 eV, so that state might gain up to some tenths of an eV by relaxing. With self-interaction taken out, the study in r²SCAN traps an electron 1.84 eV from the conduction-band bottom, at a charge of +1. Methods can differ by half an eV or more on such a carrier, even on one structure.", "No run was made at a negative charge, since the search stops where PBEsol shows no level of the defect's own for more electrons, so such a state isn't ruled out.", "The remaining notes are on the crystal's structure and ground state.", "The crystal lies 66 meV per atom above another structure of this formula, a measured one (COD 9014297) in space group Pnma."]}, "run_times": {"this_property": ["Our DFT code, r²SCAN DFPT permittivity and Born charges with their ground state (14 atoms, 80 k-points, further k-points of its own for the field's response): 7 s on 16 vCPUs (AMD EPYC).", "Our DFT code, RPA@r²SCAN dielectric matrix at one q-point with its ground state (14 atoms, 9 k-points, 1,310 empty bands, 150 eV screening cutoff): 17 s on 16 vCPUs (AMD EPYC).", "Our DFT code, DD-RSH-CAM single point (14 atoms, 48 k-points): 19 s on 16 vCPUs (AMD EPYC).", "Our DFT code, r²SCAN single point (14 atoms, 80 k-points): 6 s on 4 vCPUs (AMD EPYC).", "Our DFT code, HSE06 single point (14 atoms, 48 k-points): 13 s on 16 vCPUs (AMD EPYC).", "Our DFT code, r²SCAN single point with band energies (14 atoms, 150 k-points, bands at 4 k-points): 9 s on 4 vCPUs (AMD EPYC).", "Our DFT code, r²SCAN DFPT Γ-point phonons, permittivity and Born charges with their ground state (14 atoms, 80 k-points, further k-points of its own for the field's response): 19 s on 16 vCPUs (AMD EPYC).", "pydefect, finite-size charge corrections, 18 runs: 2 to 7 s each on 4 vCPUs, summing to 60 s.", "Its runs, timed or not, include those on the perfect crystal, and the semilocal search for the defect's structures."]}}